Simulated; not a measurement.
{"formula": "Ca2MgPd3Sn4", "space_group": "P-4m2", "property": "orbital make-up of the electronic states", "method": {"name": "r²SCAN, with Löwdin's projections of the states", "program": "our DFT code", "known_error": "In our tests on 61 crystals, our DFT code and VASP agreed within 0.05 eV on a centre and 1 point on a share nine times in ten, but another choice of orbitals often changes a share by 10 to 60% of itself, and typically moves a centre by 0.1 eV, or by 0.3 for an early metal's d and 0.7 for a metal's p."}, "notes": ["Our DFT code projects the states on free atoms' orbitals, made orthogonal by Löwdin's method, and our own script averages over energy, so counts and shares are approximate.", "A shell's centre is the mean energy of the middle 80% of its filled states, over all its element's atoms, and its marks are the means around their 10% and 90% points. Its count includes its share of the bonds, so a formally empty shell has one too.", "Energies are from the Fermi level, and states are counted down to −12 eV, or −17 for Sn 5s and Sn 5p. A shell may have gaps between its marks, so its centre is a mean and needn't be a level. Weight in a distant band can pull a mark far out, and the centre too.", "Densities of states are of both spins, and are converged to about 5%, except beside narrow peaks and in dips. Those at the Fermi level are averaged over about 0.1 eV, so beside a steep edge they take in its tail.", "The rest of the states lies in shells that aren't named, such as most elements' outer s, or in no orbital, as between the atoms. Most metals' empty p shells aren't projected on, so their neighbours' counts and shares take in part of that weight.", "The empty d shell of Ca is projected on for the shares, and not for the counts.", "The d shell of Ca is wide enough to take in part of the neighbours' states, so its weight at the Fermi level can be too high.", "These states are calculated without spin–orbit coupling, which would split Sn 5p."], "values": {"filled_shells": {"Pd 4d": {"electrons_per_atom": 9.4, "centre_eV": -3.27, "lower_mark_eV": -4.5, "upper_mark_eV": -1.8}, "Sn 5s": {"electrons_per_atom": 1.5, "centre_eV": -7.5, "lower_mark_eV": -9.6, "upper_mark_eV": -2.3}, "Sn 5p": {"electrons_per_atom": 3.2, "centre_eV": -2.62, "lower_mark_eV": -5.6, "upper_mark_eV": -0.4}}, "states_at_the_fermi_level_per_eV_per_atom": 0.45, "mean_states_per_eV_per_atom_in_ranges_from_the_fermi_level": {"−1.5 to 0 eV": 0.53, "−0.3 to 0 eV": 0.49, "0 to 0.3 eV": 0.45, "0 to 1.5 eV": 0.34}, "shares_at_the_fermi_level_percent": {"Sn 5p": 53, "Pd 4d": 17, "Ca 3d": 15, "Sn 5s": 5, "the rest": 9}, "states_at_the_fermi_level_per_eV_per_atom_of_its_element": {"Ca 3d": 0.35, "Pd 4d": 0.26, "Sn 5s": 0.057, "Sn 5p": 0.6}}, "structure": {"cell": {"a": 4.437, "c": 11.645}, "sites": [["Ca", "2g", 0, 0.5, 0.2532], ["Mg", "1a", 0, 0, 0], ["Pd", "1b", 0.5, 0.5, 0], ["Pd", "2g", 0, 0.5, 0.6306], ["Sn", "1c", 0.5, 0.5, 0.5], ["Sn", "1d", 0, 0, 0.5], ["Sn", "2g", 0, 0.5, 0.8554]], "relaxed_in": "r²SCAN", "starting_structure": "a calculated one from the Alexandria database"}, "ground_state": {"method": "r²SCAN", "program": "our DFT code", "energy_above_hull_meV_per_atom": 81, "magnetic_order": "none"}, "notes_on_the_results": {"notes": ["Within 1.5 eV of the Fermi level the density of states, per eV and atom and averaged over about 0.1 eV, is highest (0.58) at −0.75 eV. Within 1.5 eV of the Fermi level it is lowest (0.22) at +1.40 eV."]}, "run_times": {"this_property": ["Our DFT code, r²SCAN single point with density of states, 2 runs (10 atoms, 192 k-points, 1,350-point k-mesh for the density of states): 21 to 22 s each on 16 vCPUs (AMD EPYC).", "Of these, the runs added for the analysis of the shells (methods run: r²SCAN) used 5.6 vCPU-minutes.", "Of these, the runs added for the analysis of the Fermi level (methods run: r²SCAN) used 5.9 vCPU-minutes.", "A calculation may also rest on runs that weren't added for it."]}}